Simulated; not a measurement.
{"formula": "Cu4ZnFeGe2S8", "space_group": "Amm2", "property": "surface energy and band edges", "of": {"face": "(1 0 0)", "terminations": ["Cu2S2, with FeGeS2 at 1.86 Å beneath it as cut", "ZnGeS2, with Cu2S2 at 1.88 Å beneath it as cut"]}, "method": {"name": "r²SCAN on a slab, with HSE06 for the band edges that are marked so", "program": "dft"}, "notes": ["The cut breaks 5.1 Cu–S (2.28 Å), 2.5 Ge–S (2.26 Å) and 2.5 Zn–S (2.35 Å) bonds per nm², for the two new faces together.", "The slab's two sides differ, so its energy and stress are their means, and any pair of numbers is in the order of the terminations.", "The slab is bare and stoichiometric. A learned potential (PET-OMat) chose its cut and starting positions, from which r²SCAN relaxed it, with its middle held.", "The remaining notes are on the crystal's structure and ground state.", "r²SCAN can choose the wrong magnetic order, or give one to a crystal that really has none."], "caution": "Some of these results are doubtful; see the notes after them.", "structure": {"cell": {"a": 7.487, "b": 7.488, "c": 10.534}, "sites": [["Cu", "8f", 0.2512, 0.2492, 0], ["Zn", "2a", 0, 0, 0.2499], ["Fe", "2b", 0.5, 0, 0.7504], ["Ge", "2a", 0, 0, 0.7513], ["Ge", "2b", 0.5, 0, 0.2488], ["S", "4c", 0.2459, 0, 0.8761], ["S", "4c", 0.258, 0, 0.3769], ["S", "4d", 0, 0.2422, 0.6224], ["S", "4e", 0.5, 0.2457, 0.1248]], "relaxed_in": "r²SCAN", "starting_structure": "a calculated one from the Materials Project", "slab": {"atoms": 96, "thickness_A": 22.5, "surface_cell": {"a": 6.46, "b": 12.41, "gamma": 100.3}}}, "values": {"mean_surface_energy_J_per_m2": null, "ionisation_energy_eV": null, "electron_affinity_eV": null}, "ground_state": {"method": "r²SCAN", "program": "dft", "energy_above_hull_meV_per_atom": 2, "magnetic_order": "antiferromagnetic"}, "notes_on_the_results": {"notes": ["The slab, or the cell that it's set against, may not have kept the crystal's state of spins and orbitals, since the slab has under a quarter of that cell's gap. So its figures are unreliable, and none is given as a value.", "The remaining notes are on the crystal's structure and ground state.", "Without a U, the gap in r²SCAN of a compound with moments on an open d shell can be several times too narrow."], "on_the_method": {"known_error": "None applies, since it gives no value."}}, "run_times": {"this_property": ["The learned potential PET-OMat, first guess at the structure, which DFT may not use (32 atoms): 15 s on 4 vCPUs (AMD EPYC).", "The learned potential PET-OMat, screening and relaxations of candidate slabs, 5 runs: from 58 s (at most 96 atoms, 1 face) to 5.9 min (at most 177 atoms, 6 faces) on 16 vCPUs (AMD EPYC), summing to 12 min.", "r²SCAN single point, 21 runs (spin-polarised): from 51 s (32 atoms, 54 k-points) to 15 min (96 atoms, 45 k-points, cell with vacuum) on 16 vCPUs, summing to 1.8 h.", "r²SCAN single point, 2 runs (160 atoms, spin-polarised, cell with vacuum): 16 min (25 k-points) and 20 min (24 k-points) on 32 vCPUs (Intel Xeon).", "r²SCAN relaxation in a fixed cell, 5 runs (spin-polarised, cell with vacuum): from 2.5 min (64 atoms, 8 k-points, 6 steps) to 6.6 min (96 atoms, 8 k-points, 6 steps) on 16 vCPUs (AMD EPYC), summing to 18 min.", "r²SCAN relaxation in a fixed cell, 2 runs (160 atoms, spin-polarised, cell with vacuum): 6.6 min (6 k-points, 6 steps) and 7.5 min (9 k-points, 5 steps) on 32 vCPUs (AMD EPYC).", "r²SCAN single point with band energies, 4 runs (spin-polarised): from 24 s (32 atoms, 18 k-points, bands at 1 k-point) to 18 min (160 atoms, 6 k-points, bands at 14 k-points, cell with vacuum) on 16 vCPUs (AMD EPYC), summing to 29 min.", "r²SCAN single point with band energies (160 atoms, 25 k-points, bands at 10 k-points, spin-polarised, cell with vacuum): 18 min on 32 vCPUs (Intel Xeon).", "HSE06 single point with band energies (32 atoms, 18 k-points, bands at 5 k-points, spin-polarised): 2.0 min on 32 vCPUs (AMD EPYC).", "HSE06 single point, 2 runs (spin-polarised, cell with vacuum): 14 min (64 atoms, 6 k-points) and 22 min (96 atoms, 4 k-points) on 16 vCPUs (AMD EPYC).", "HSE06 single point, out of memory (96 atoms, 4 k-points, spin-polarised, cell with vacuum): 15 s on 16 vCPUs (AMD EPYC).", "Together these used 91 vCPU-hours.", "These runs were for 5 cuts of its faces together."]}}